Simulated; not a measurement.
{"formula": "Y11Mg9Cu4", "space_group": "Cmmm", "property": "relaxed structure and formation energy", "method": {"name": "r²SCAN", "program": "dft", "known_error": "On alloys and other crystals with few anions or none in our tests, it missed measured formation enthalpies by 0.05 eV per atom and volumes by 1.5% on average. Its competing phases and elements may have used any of our builds. Put on one zero, their energies agreed within 0.13 meV per atom in nine of ten, but about one magnetic run in fifty ended in another state."}, "notes": ["A learned potential took the relaxation's first steps, and DFT finished it. No distortion of lower symmetry was looked for, except any that an order of spins or orbitals brings, so the crystal may be unstable against one.", "The hull is built from a list of measured and predicted phases of these elements, in the same method. Most of those were relaxed by a learned potential and then loosely by DFT, which in a few left the potential's cell as it was.", "In our tests the cohesive energies of 22 transition metals missed by 0.4 eV per atom on average, and a compound carries its elements' errors in proportion.", "The states at the Fermi level are averaged over about 0.1 eV.", "A label such as Y1 counts that element's sites, in the structure's order.", "The formation energy is relative to hcp Y (ferromagnetic in r²SCAN, unlike the real metal; the moments lower that metal by about 40 meV per Y atom), hcp Mg and fcc Cu.", "Our list of phases has no other structure of this formula, so none was compared."], "caution": "Some of these results are doubtful; see the notes after them.", "values": {"formation_energy_eV_per_atom": -0.156, "energy_above_hull_meV_per_atom": 6, "cohesive_energy_eV_per_atom": 3.34, "band_gap_eV": 0.0, "states_at_fermi_level_per_eV_per_atom": 0.83, "unenhanced_sommerfeld_coefficient_mJ_per_K2_per_mol_of_atoms": 1.96, "density_g_per_cm3": 3.99, "volume_Å3_per_atom": 25.16, "magnetic_order": "antiferromagnetic", "kind_of_order_is_decided_in_this_method": false, "net_moment_μB_per_formula_unit": 0.0, "dimensions_of_bonding": 3, "is_polar": false, "nearest_neighbours_Å": {"Y–Cu": 2.84, "Mg–Cu": 3.09, "Y–Mg": 3.22}, "neighbours": {"Y1": "8 Mg at 3.25 Å and 4 Y (2 at 3.51 and 2 at 3.65 Å) [cuboctahedron]", "Y2 and Y4": "4 Cu at 2.93 Å, 6 Mg at 3.38 to 3.46 Å and 2 Y at 3.65 Å", "Y3": "8 Mg (4 at 3.31 and 4 at 3.42 Å) and 5 Y (1 at 3.51, 2 at 3.65 and 2 at 3.71 Å)", "Y5": "2 Cu at 2.84 Å (80° apart), 6 Mg (2 at 3.22, 2 at 3.25 and 2 at 3.47 Å) and 6 Y at 3.65 to 3.85 Å", "Mg1": "4 Cu at 3.09 Å, 8 Y (4 at 3.38 and 4 at 3.43 Å) and 2 Mg at 3.65 Å", "Mg2 and Mg3": "3 Mg (1 at 3.13 to 3.18 and 2 at 3.65 Å), 1 Cu at 3.11 to 3.25 Å and 8 Y at 3.22 to 3.47 Å [distorted anticuboctahedron]", "Cu": "6 Y (2 at 2.84 and 4 at 2.93 Å) and 3 Mg (1 at 3.09, 1 at 3.11 and 1 at 3.25 Å)"}, "shortest_distances_of_other_pairs_Å": {"Cu–Cu": 3.65}, "lowest_mixture_of_other_formulas": [{"formula": "YMg", "space_group": "Pm-3m", "share_of_atoms": 0.583, "formation_energy_eV_per_atom": -0.112, "structure_is_from": "the Materials Project"}, {"formula": "Y2MgCu2", "space_group": "P4/mbm", "share_of_atoms": 0.417, "formation_energy_eV_per_atom": -0.232, "structure_is_from": "the Materials Project"}], "energy_above_that_mixture_meV_per_atom": 6}, "structure": {"cell": {"a": 14.814, "b": 22.359, "c": 3.646}, "sites": [["Y", "2a", 0, 0, 0], ["Y", "4g", 0.3075, 0, 0], ["Y", "4i", 0, 0.1569, 0], ["Y", "4i", 0, 0.3701, 0], ["Y", "8p", 0.2497, 0.1679, 0], ["Mg", "2c", 0.5, 0, 0.5], ["Mg", "8q", 0.1056, 0.259, 0.5], ["Mg", "8q", 0.1466, 0.071, 0.5], ["Cu", "8q", 0.1472, 0.4018, 0.5]], "relaxed_in": "r²SCAN", "before_relaxation": {"source": "a calculated one from the Alexandria database", "space_group": "Cmmm", "cell": {"a": 14.788, "b": 22.375, "c": 3.653}, "sites": [["Y", "2a", 0, 0, 0], ["Y", "4g", 0.3064, 0, 0], ["Y", "4i", 0, 0.1569, 0], ["Y", "4i", 0, 0.3701, 0], ["Y", "8p", 0.2481, 0.1686, 0], ["Mg", "2c", 0.5, 0, 0.5], ["Mg", "8q", 0.1058, 0.2592, 0.5], ["Mg", "8q", 0.1457, 0.0715, 0.5], ["Cu", "8q", 0.1477, 0.4017, 0.5]]}}, "notes_on_the_results": {"notes": ["The relaxed crystal is itself among the listed phases, one from Alexandria.", "The magnetic order is undecided, since the lowest states are too close to rank with confidence. DFT often gives a metal weak moments that the real one lacks, so this one's may not be real."]}, "run_times": {"relaxation_and_ground_state": ["The learned potential PET-MAD, first guess at the structure, which DFT may not use (24 atoms): 15 s on 4 vCPUs (AMD EPYC).", "r²SCAN single point (24 atoms, 18 k-points, spin-polarised): 25 s on 4 vCPUs (AMD EPYC).", "r²SCAN single point, 13 runs: from 23 s (24 atoms, 80 k-points, spin-polarised, light settings) to 3.7 min (48 atoms, 40 k-points, spin-polarised, light settings) on 16 vCPUs, summing to 19 min.", "r²SCAN relaxation (24 atoms, 64 k-points, spin-polarised, 5 steps): 72 s on 16 vCPUs (Intel Xeon).", "r²SCAN single point with band energies (48 atoms, 84 k-points, bands at 80 k-points, spin-polarised): 6.0 min on 16 vCPUs (Intel Xeon).", "Together these used 7.0 vCPU-hours."]}}